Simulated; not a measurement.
{"formula": "LiMnAs", "space_group": "P4/nmm", "property": "electronic permittivity and Born charges", "method": {"name": "HSE06 perturbation theory, with the ions held, on the structure from r²SCAN, in its magnetic order", "program": "dft", "known_error": "In our tests of HSE06 on 15 magnetic insulators, beside four in which it gave no value or didn't finish, the electronic permittivity was typically 6% from the measured one, and no crystal's mean error was much over 10%, except in two compounds of Eu, whose values were 20 and 51% too high."}, "notes": ["The indices and the reflectance, at normal incidence, hold well below the gap and above the vibrations, and the polarisability is by Clausius and Mossotti's relation. A single permittivity is a mean over directions, and the single index and the reflectance follow from the mean electronic permittivity. The principal indices are listed lowest first, and the birefringence is their spread.", "Tensors have x along a and y in the plane of a and b, and a Born tensor is that of the atom at its site's listed position, with a row for each direction of the field.", "The structure's stability wasn't tested in HSE06.", "The remaining notes are on the crystal's structure and ground state.", "r²SCAN can choose the wrong magnetic order, or give one to a crystal that really has none."], "caution": "Some of these results are doubtful; see the notes after them.", "structure": {"origin_choice": 2, "cell": {"a": 4.218, "c": 6.122}, "sites": [["Li", "2a", 0.75, 0.25, 0], ["Mn", "2b", 0.75, 0.25, 0.5], ["As", "2c", 0.25, 0.25, 0.2617]], "relaxed_in": "r²SCAN", "starting_structure": "a measured one from the Crystallography Open Database"}, "values": {"electronic_permittivity": 7.81, "refractive_index": 2.79, "principal_refractive_indices": [2.64, 2.868, 2.868], "birefringence": 0.228, "reflectance_below_the_gap": 0.224, "electronic_polarisability_Å3_per_formula_unit": 9.03, "electronic_permittivity_tensor": [[8.23, 0, 0], [0, 8.23, 0], [0, 0, 6.97]], "born_charges_e": [{"site": "Li", "mean": 1.07, "tensor": [[0.88, 0, 0], [0, 0.88, 0], [0, 0, 1.44]]}, {"site": "Mn", "mean": 1.29, "tensor": [[1.6, 0, 0], [0, 1.6, 0], [0, 0, 0.68]]}, {"site": "As", "mean": -2.36, "tensor": [[-2.48, 0, 0], [0, -2.48, 0], [0, 0, -2.12]]}]}, "ground_state": {"method": "r²SCAN", "program": "dft", "energy_above_hull_meV_per_atom": 0, "magnetic_order": "antiferromagnetic"}, "notes_on_the_results": {"notes": ["Where the gap without exact exchange is narrow or closed, as it is here, HSE06's electronic permittivity can be far off.", "The remaining notes are on the crystal's structure and ground state.", "Without a U, the gap in r²SCAN of a compound with moments on an open d shell can be several times too narrow."]}, "run_times": {"this_property": ["HSE06 single point (12 atoms, 36 k-points, spin-polarised): 29 s on 16 vCPUs (Intel Xeon).", "HSE06 DFPT permittivity and Born charges with their ground state (12 atoms, 36 k-points, further k-points of its own for the field's response, spin-polarised): 4.7 min on 32 vCPUs (Intel Xeon).", "Together these used 2.6 vCPU-hours."]}}